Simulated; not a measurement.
{"formula": "RbAgTe", "space_group": "Pmma", "property": "relaxed structure and formation energy", "method": {"name": "r²SCAN+rVV10", "program": "dft"}, "notes": ["A learned potential took the relaxation's first steps, and DFT finished it. No distortion of lower symmetry was looked for, except any that an order of spins or orbitals brings, so the crystal may be unstable against one.", "The values with spin–orbit coupling rest on a further run, with no atom moved. All the others leave it out.", "The hull is built from a list of measured and predicted phases of these elements, in the same method. Most of those were relaxed by a learned potential and then loosely by DFT, which in a few left the potential's cell as it was.", "In our tests the cohesive energies of 22 transition metals missed by 0.4 eV per atom on average, and a compound carries its elements' errors in proportion.", "The formation energy is relative to bcc Rb, fcc Ag and trigonal Te.", "r²SCAN+rVV10 puts Cu's and Ag's filled d levels too high, so such a compound's gap is typically 0.6 to 1.1 eV too narrow, and can close."], "structure": {"cell": {"a": 5.733, "b": 4.947, "c": 7.642}, "sites": [["Rb", "2e", 0.25, 0, 0.3156], ["Ag", "2b", 0, 0.5, 0], ["Te", "2f", 0.25, 0.5, 0.708]], "relaxed_in": "r²SCAN+rVV10", "before_relaxation": {"source": "a calculated one, made by putting other elements into a structure from the Materials Project or the Crystallography Open Database and relaxing it with the learned potential PET-OMat", "space_group": "Pmma", "cell": {"a": 5.855, "b": 5.125, "c": 7.864}, "sites": [["Rb", "2e", 0.25, 0, 0.3129], ["Ag", "2b", 0, 0.5, 0], ["Te", "2f", 0.25, 0.5, 0.7153]]}}, "values": {"formation_energy_eV_per_atom": -0.68, "energy_above_hull_meV_per_atom": 66, "cohesive_energy_eV_per_atom": 2.85, "band_gap_eV": 1.55, "gap_is_direct": true, "least_direct_gap_eV": 1.55, "density_g_per_cm3": 4.92, "volume_Å3_per_atom": 36.12, "magnetic_order": "none", "formation_energy_with_spin_orbit_eV_per_atom": -0.675, "band_gap_with_spin_orbit_eV": 1.51, "least_direct_gap_with_spin_orbit_eV": 1.51, "dimensions_of_bonding": 3, "is_polar": false, "nearest_neighbours_Å": {"Ag–Te": 2.65, "Rb–Ag": 3.74}, "neighbours": {"Rb": "4 Ag at 3.74 Å, 6 Te (4 at 3.79 and 2 at 3.89 Å) and 2 Rb at 4.02 Å", "Ag": "2 Te at 2.65 Å, 2 Ag at 2.87 Å and 4 Rb at 3.74 Å", "Te": "2 Ag at 2.65 Å (65° apart) and 6 Rb (4 at 3.79 and 2 at 3.89 Å)"}, "lowest_mixture_of_other_formulas": [{"formula": "RbAg3Te2", "space_group": "C2/m", "share_of_atoms": 0.571, "formation_energy_eV_per_atom": -0.451, "structure_is_from": "the Materials Project"}, {"formula": "Rb5Te3", "space_group": "I4/m", "share_of_atoms": 0.381, "formation_energy_eV_per_atom": -1.175, "structure_is_by_analogy": true}, {"formula": "Ag", "share_of_atoms": 0.048}], "energy_above_that_mixture_meV_per_atom": 25}, "notes_on_the_results": {"notes": ["The crystal lies 66 meV per atom above another structure of this formula, one from OQMD in space group P6_3/mmc. That structure has a formation energy of −0.747 eV per atom and 33.7 Å³ per atom, and is listed with 6 atoms in its primitive cell. On its own mesh of k-points, that structure's gap is 0.9 eV in r²SCAN+rVV10 (a full calculation, which looks between those k-points, may find it up to 1 eV narrower, or closed).", "The relaxed crystal is itself among the listed phases, one built by analogy with a form of RbAuTe.", "No moments survive from a start with parallel spins.", "The band gap is direct, at Γ."], "on_the_method": {"known_error": "On compounds with a large volume per atom in our tests, it missed measured formation enthalpies by 0.06 eV per atom and volumes by 1.7% on average. Its competing phases and elements may have used any of our builds. Put on one zero, their energies agreed within 0.13 meV per atom in nine of ten, but about one magnetic run in fifty ended in another state."}}, "run_times": {"relaxation_and_ground_state": ["The learned potential PET-MAD, first guess at the structure, which DFT may not use (6 atoms): 12 s on 4 vCPUs (Intel Xeon).", "r²SCAN+rVV10 single point, 2 runs (6 atoms): 10 s (36 k-points) and 14 s (54 k-points, spin-polarised) on 4 vCPUs (Intel Xeon).", "r²SCAN+rVV10 relaxation (6 atoms, 54 k-points, 6 steps): 14 s on 4 vCPUs (Intel Xeon).", "r²SCAN+rVV10 relaxation (6 atoms, 180 k-points, 3 steps): 8 s on 16 vCPUs (Intel Xeon).", "r²SCAN+rVV10 single point with band energies, 2 runs (6 atoms, 54 k-points): 12 s (bands at 4 k-points) and 15 s (bands at 72 k-points) on 4 vCPUs (Intel Xeon).", "r²SCAN+rVV10+SOC single point with band energies (6 atoms, 36 k-points, bands at 13 k-points): 10 s on 16 vCPUs (Intel Xeon).", "Together these used 9.9 vCPU-minutes."]}}